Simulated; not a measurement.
{"formula": "V2AlC", "space_group": "P6_3/mmc", "property": "relaxed structure and ground state", "method": {"name": "LDA", "program": "dft", "in_general": "The crystal is relaxed with density functional theory in a plane-wave PAW code, using LDA, the local density approximation, with spin. DFT starts from a learned potential's guess (PET-MAD or PET-OMat) where that lies near the starting structure, and from the starting structure too where the guess goes far. A few collinear magnetic orders are tried wherever a moment survives, and the relaxation keeps the starting symmetry unless such an order lowers it. All this is at 0 K, for perfectly ordered crystals, without zero-point energy, spin–orbit coupling, a Hubbard U or long-range dispersion forces.", "caveats": ["Its PAW files were made for PBE, and in tests two programs' LDA formation energies typically differed by 0.01 eV per atom, and by 0.02 in oxides."]}, "structure": {"cell": {"a": 2.857, "c": 12.895}, "sites": [["V", "4f", "1/3", "2/3", 0.5855], ["Al", "2c", "1/3", "2/3", 0.25], ["C", "2a", 0, 0, 0]], "relaxed_in": "LDA", "starting_structure": "a calculated one from the Materials Project", "before_relaxation": {"space_group": "P6_3/mmc", "cell": {"a": 2.888, "c": 13.105}, "sites": [["V", "4f", "1/3", "2/3", 0.5864], ["Al", "2c", "1/3", "2/3", 0.25], ["C", "2a", 0, 0, 0]]}}, "values": {"volume_Å3_per_atom": 11.4, "density_g_per_cm3": 5.13, "formation_energy_eV_per_atom": -0.582, "band_gap_eV": 0.0, "magnetic_order": "none"}, "notes_on_the_results": {"notes": ["Relaxed V₂AlC: space group P6_3/mmc, 8 atoms in the primitive cell, 11.40 Å³ per atom, 5.13 g/cm³", "Neighbours: V has 3 C at 1.98 Å, 3 Al at 2.69 Å and 9 V (3 at 2.75 and 6 at 2.86 Å). Al has 6 V at 2.69 Å and 6 Al at 2.86 Å [anticuboctahedron]. C has 6 V at 1.98 Å [CV₆ octahedron].", "Formation energy: −0.582 eV per atom, from bcc V (space group Im-3m), fcc Al (space group Fm-3m) and graphite (space group P6_3/mmc).", "Magnetism: no moments. No lower state came from starting with parallel or opposed spins.", "Band gap (LDA): none, so it is a metal. The density of states at the Fermi level, averaged over about 0.1 eV, is 0.56 per eV per atom."]}, "run_times": {"this_calculation": ["LDA single point, 11 runs: from 4 s (8 atoms, 432 k-points, light settings) to 14 s (16 atoms, 216 k-points, spin-polarised, light settings) on 4 vCPUs (Intel Xeon), summing to 91 s.", "LDA relaxation (8 atoms, 507 k-points, 7 steps): 11 s on 4 vCPUs (Intel Xeon).", "LDA single point with band energies (8 atoms, 588 k-points, bands at 192 k-points): 10 s on 4 vCPUs (Intel Xeon).", "Together these used 7.5 vCPU-minutes."]}}